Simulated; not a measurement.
{"formula": "Ga2S3", "space_group": "Cc", "property": "self-trapping of a carrier as a small polaron", "of": {"carrier": "electron"}, "method": {"name": "r²SCAN supercell at one k-point, searched from several distortions in PBEsol, with the carrier's self-interaction avoided by taking its energy from an orbital of the distorted, neutral cell and its forces from a run with a twentieth of it, and corrected for the cell's size", "program": "VASP 6.6.1, with our DFT code for the permittivities, and pydefect 0.10.1 for the correction", "known_error": "In 34 cases in oxides and halides, of which only three were free holes, it agreed with measurement on whether a carrier traps itself."}, "notes": ["A starting distortion around a single atom was calculated for Ga, and for no other element.", "The remaining notes are on the crystal's structure and ground state.", "The gap in r²SCAN is typically 20 to 30% too narrow, by our tests."], "structure": {"cell": {"a": 11.254, "b": 6.459, "c": 7.059, "beta": 121.07}, "sites": [["Ga", "4a", 0, 0.0663, 0], ["Ga", "4a", 0.159, 0.4024, 0.4902], ["S", "4a", 0.0304, 0.4128, 0.1076], ["S", "4a", 0.202, 0.0894, 0.6343], ["S", "4a", 0.3631, 0.4129, 0.117]], "relaxed_in": "r²SCAN", "starting_structure": "a measured one from the Crystallography Open Database"}, "values": {"trapping_energy_eV": 0.0}, "ground_state": {"method": "r²SCAN", "program": "our DFT code", "energy_above_hull_meV_per_atom": 0, "magnetic_order": "none"}, "notes_on_the_results": {"notes": ["The supercell has 50 atoms, and its images lie 9.7 Å apart. In that cell, at one mean-value k-point, away from Γ, VASP relaxed three starting distortions with PBEsol, and then with r²SCAN the lowest that stayed localised. In r²SCAN, at that k-point, the undistorted cell's lowest empty orbital is 50% on Ga and 50% on S, counting only what lies within spheres about the atoms, which would miss much of it if it is s-like. The electron's level is the energy of the lowest empty orbital of the distorted, neutral cell.", "A localised electron is only metastable, and costs 0.22 eV more than a free one at the conduction-band bottom. So the trapping energy is given as 0. Its level lies 0.68 eV below that edge, and the distortion costs 0.90 eV.", "41% of its orbital is on one Ga, with 43% in all on four S nearby. The Ga's 4 bonds to S, of 2.20 to 2.33 Å, lengthen by between 0.12 and 0.23 Å.", "These energies already include pydefect's correction for the cell's small size, mostly for the ions' polarisation beyond it. It lowers the electron's energy by 0.13 eV and deepens its level by 0.26 eV, but those parts depend on the supercell, and only the totals belong to the crystal. The correction uses a high-frequency permittivity of 5.3 to 5.6 by axis, and a static permittivity of 7.8 to 11.7 by axis."]}, "run_times": {"this_property": ["Our DFT code, r²SCAN single point (10 atoms, 48 k-points): 10 s on 4 vCPUs (AMD EPYC).", "Our DFT code, r²SCAN DFPT Γ-point phonons, permittivity and Born charges with their ground state (10 atoms, 72 k-points, further k-points of its own for the field's response): 42 s on 16 vCPUs (AMD EPYC).", "pydefect, finite-size charge corrections, 4 runs: 3 to 5 s each on 4 vCPUs (AMD EPYC), summing to 16 s."]}}